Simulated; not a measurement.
{"formula": "Y3Al4Sn2", "space_group": "P-62m", "property": "relaxed structure and formation energy", "method": {"name": "r²SCAN", "program": "dft", "known_error": "On alloys and other crystals with few anions or none in our tests, it missed measured formation enthalpies by 0.05 eV per atom and volumes by 1.5% on average. Its competing phases and elements may have used any of our builds. Put on one zero, their energies agreed within 0.13 meV per atom in nine of ten, but about one magnetic run in fifty ended in another state."}, "notes": ["A learned potential took the relaxation's first steps, and DFT finished it. No distortion of lower symmetry was looked for, except any that an order of spins or orbitals brings, so the crystal may be unstable against one.", "The values with spin–orbit coupling rest on a further run, with no atom moved. All the others leave it out.", "The hull is built from a list of measured and predicted phases of these elements, in the same method. Most of those were relaxed by a learned potential and then loosely by DFT, which in a few left the potential's cell as it was.", "In our tests the cohesive energies of 22 transition metals missed by 0.4 eV per atom on average, and a compound carries its elements' errors in proportion.", "The states at the Fermi level are averaged over about 0.1 eV.", "A label such as Al1 counts that element's sites, in the structure's order.", "The formation energy is relative to hcp Y (ferromagnetic in r²SCAN, unlike the real metal; the moments lower that metal by about 40 meV per Y atom), fcc Al and grey Sn.", "Our list of phases has no other structure of this formula, so none was compared.", "r²SCAN puts grey tin, the reference for Sn, about 0.1 eV per atom too far below white tin, the metal (against the real difference in Mehl et al., arXiv:2010.07168). So a metal's formation energy can be about 0.1 eV too high for each Sn atom, as our fit to measured intermetallics also finds, with a wide scatter. That changes its energy above the hull only where elemental Sn is a competing phase."], "values": {"formation_energy_eV_per_atom": -0.543, "energy_above_hull_meV_per_atom": 58, "cohesive_energy_eV_per_atom": 4.24, "band_gap_eV": 0.0, "states_at_fermi_level_per_eV_per_atom": 0.49, "unenhanced_sommerfeld_coefficient_mJ_per_K2_per_mol_of_atoms": 1.16, "density_g_per_cm3": 5.03, "volume_Å3_per_atom": 22.46, "magnetic_order": "none", "formation_energy_with_spin_orbit_eV_per_atom": -0.544, "band_gap_with_spin_orbit_eV": 0.0, "states_at_fermi_level_with_spin_orbit_per_eV_per_atom": 0.49, "dimensions_of_bonding": 3, "is_polar": false, "nearest_neighbours_Å": {"Al–Al": 2.76, "Y–Al": 2.87, "Al–Sn": 2.89}, "neighbours": {"Y": "7 Al (1 at 2.87, 4 at 3.30 and 2 at 3.51 Å) and 4 Sn at 3.13 Å", "Al1": "6 Al at 2.76 Å and 3 Y at 2.87 Å", "Al2": "4 Al (2 at 2.76 and 2 at 2.99 Å), 2 Sn at 2.89 Å and 6 Y (4 at 3.30 and 2 at 3.51 Å)", "Sn": "3 Al at 2.89 Å and 6 Y at 3.13 Å"}, "shortest_distances_of_other_pairs_Å": {"Y–Y": 3.94}, "lowest_mixture_of_other_formulas": [{"formula": "YAl3", "space_group": "P6_3/mmc", "share_of_atoms": 0.593, "formation_energy_eV_per_atom": -0.468, "structure_is_from": "the Materials Project"}, {"formula": "YSn", "space_group": "Cmcm", "share_of_atoms": 0.296, "formation_energy_eV_per_atom": -0.853, "structure_is_by_analogy": true}, {"formula": "YSn2", "space_group": "Cmcm", "share_of_atoms": 0.111, "formation_energy_eV_per_atom": -0.639, "structure_is_from": "the Materials Project"}], "energy_above_that_mixture_meV_per_atom": 58}, "structure": {"cell": {"a": 7.364, "c": 4.304}, "sites": [["Y", "3f", 0.3894, 0, 0], ["Al", "1a", 0, 0, 0], ["Al", "3g", 0.7654, 0, 0.5], ["Sn", "2d", "1/3", "2/3", 0.5]], "relaxed_in": "r²SCAN", "before_relaxation": {"source": "a calculated one from the Alexandria database", "space_group": "P-62m", "cell": {"a": 7.418, "c": 4.285}, "sites": [["Y", "3f", 0.3874, 0, 0], ["Al", "1a", 0, 0, 0], ["Al", "3g", 0.7618, 0, 0.5], ["Sn", "2d", "1/3", "2/3", 0.5]]}}, "notes_on_the_results": {"notes": ["No lower state came from starting with parallel or opposed spins. The relaxation ended with a net 0.21 μB in its cell of 9 atoms, which counts as only a trace, so the final run had no spin."]}, "run_times": {"relaxation_and_ground_state": ["The learned potential PET-MAD, first guess at the structure, which DFT may not use (9 atoms): 13 s on 4 vCPUs (Intel Xeon).", "r²SCAN single point, 9 runs: from 9 s (9 atoms, 200 k-points, light settings) to 55 s (9 atoms, 200 k-points, spin-polarised, light settings) on 4 vCPUs (Intel Xeon), summing to 4.4 min.", "r²SCAN single point, 3 runs (18 atoms, spin-polarised, light settings): from 20 s to 24 s (both of those: 144 k-points) on 16 vCPUs (Intel Xeon), summing to 65 s.", "r²SCAN relaxation (9 atoms, 225 k-points, spin-polarised, 5 steps): 31 s on 16 vCPUs (Intel Xeon).", "r²SCAN single point with band energies (9 atoms, 243 k-points, bands at 116 k-points): 6 s on 16 vCPUs (AMD EPYC).", "r²SCAN single point with density of states (9 atoms, 112 k-points, 896-point k-mesh for the density of states): 16 s on 4 vCPUs (Intel Xeon).", "r²SCAN+SOC single point with density of states (9 atoms, 112 k-points, 896-point k-mesh for the density of states): 17 s on 16 vCPUs (Intel Xeon).", "Together these used 51 vCPU-minutes."]}}